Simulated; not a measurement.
{"formula": "In2S3", "space_group": "I4_1/amd", "property": "surface energy and band edges", "of": {"face": "(1 1 0)", "termination": "half a plane of In3S6, with In at 1.35 Å beneath it as cut"}, "method": {"name": "r²SCAN on a slab, with HSE06 for the band edges that are marked so", "program": "dft", "known_error": "In our tests on ten faces, ionisation energies were on average 0.4 eV off in HSE06 and 0.8 in r²SCAN, and up to 1.1 and 1.7 too low (MgO), and seven faces' affinities 0.3 and 0.4 eV off on average, and up to 0.9 and 1.2; the surface energy is untested."}, "notes": ["The band edges are the crystal's own, and leave out the face's states in the gap.", "The cut leaves half of one plane on each side, and a face that ends in a whole plane can have very different values.", "The cut breaks 10.2 In–S (2.48 to 2.71 Å) bonds per nm², for the two new faces together.", "The slab is bare and stoichiometric. A learned potential (PET-OMat) chose its cut and starting positions, from which r²SCAN relaxed it, with its middle held. A reconstruction may have been missed.", "The remaining notes are on the crystal's structure and ground state.", "The gap in r²SCAN is typically 20 to 30% too narrow, by our tests."], "caution": "Some of these results are doubtful; see the notes after them.", "structure": {"origin_choice": 2, "cell": {"a": 7.678, "c": 32.653}, "sites": [["In", "8c", 0, 0, 0], ["In", "8e", 0, 0.25, 0.2045], ["In", "16h", 0, 0.018, 0.6679], ["S", "16h", 0, 0.0066, 0.7493], ["S", "16h", 0, 0.0118, 0.0778], ["S", "16h", 0, 0.0217, 0.4129]], "relaxed_in": "r²SCAN", "starting_structure": "a measured one from the Crystallography Open Database", "slab": {"atoms": 120, "thickness_A": 16.3, "surface_cell": {"a": 10.86, "b": 17.21, "gamma": 108.4}}}, "values": {"surface_energy_J_per_m2": 0.38, "ionisation_energy_eV": 6.59, "electron_affinity_eV": 5.2, "ionisation_energy_hse06_eV": 6.97, "electron_affinity_hse06_eV": 5.1, "gap_at_face_eV": 1.01, "filled_surface_states_above_valence_top_eV": 0.38, "tensile_surface_stress_averaged_over_directions_N_per_m": 0.9, "outer_atoms_move_out_from_slab_middle_A": {"In": -0.31, "S": {"least": -0.11, "greatest": 0.14}}}, "ground_state": {"method": "r²SCAN", "program": "dft", "energy_above_hull_meV_per_atom": 0, "magnetic_order": "none"}, "notes_on_the_results": {"notes": ["Relaxing forms new In–S bonds of 2.66 Å in place of severed ones.", "It moves In atoms by up to 2.2 Å, so the values are of a face that has rearranged, and may no longer end as it was cut.", "Another cut of this face gives 0.4 J/m²."]}, "run_times": {"this_property": ["The learned potential PET-OMat, first guess at the structure, which DFT may not use (40 atoms): 12 s on 4 vCPUs (AMD EPYC).", "The learned potential PET-OMat, screening and relaxations of candidate slabs, 4 runs: from 1.8 min (at most 128 atoms, 1 face) to 7.4 min (at most 128 atoms, 12 faces) on 16 vCPUs (AMD EPYC), summing to 17 min.", "r²SCAN relaxation in a fixed cell, 8 runs (cell with vacuum): from 11 s (40 atoms, 9 k-points, 4 steps) to 1.8 min (120 atoms, 2 k-points, 7 steps) on 16 vCPUs, summing to 6.7 min.", "r²SCAN single point, 5 runs (40 atoms): from 14 s (4 k-points, cell with vacuum) to 27 s (20 k-points) on 4 vCPUs (AMD EPYC), summing to 1.7 min.", "r²SCAN single point, 13 runs: from 16 s (80 atoms, 9 k-points, cell with vacuum) to 4.0 min (120 atoms, 20 k-points, cell with vacuum) on 16 vCPUs, summing to 15 min.", "r²SCAN single point with band energies, 5 runs: from 12 s (40 atoms, 25 k-points, bands at 1 k-point) to 5.1 min (120 atoms, 4 k-points, bands at 12 k-points, cell with vacuum) on 16 vCPUs (AMD EPYC), summing to 13 min.", "r²SCAN single point with band energies (40 atoms, 9 k-points, bands at 1 k-point): 11 s on 4 vCPUs (AMD EPYC).", "HSE06 single point with band energies (40 atoms, 9 k-points, bands at 1 k-point): 25 s on 32 vCPUs (AMD EPYC).", "HSE06 single point (40 atoms, 4 k-points, cell with vacuum): 4.9 min on 16 vCPUs (AMD EPYC).", "HSE06 single point, 3 runs (80 atoms, 2 k-points, cell with vacuum): 15 to 61 min each on 32 vCPUs, summing to 1.9 h.", "Together these used 75 vCPU-hours.", "These runs were for 5 cuts of its faces together."]}}